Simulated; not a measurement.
{"formula": "C10H12N2O4S", "space_group": "P-1", "property": "relaxed structure and formation energy", "method": {"name": "r²SCAN+rVV10", "program": "dft", "known_error": "On molecular and organic crystals with hydrogen in our tests, none with a Hubbard U, it put 14 formation energies 0.1 eV per atom below their measured enthalpies, and made volumes 5% too small, on average. Its competing phases and elements may have used any of our builds. Put on one zero, their energies agreed within 0.13 meV per atom in nine of ten, but about one magnetic run in fifty ended in another state."}, "notes": ["The hull is built from a list of measured and predicted phases of these elements, in the same method. Most of those were relaxed by a learned potential and then loosely by DFT, which in a few left the potential's cell as it was.", "The formation energy leaves out zero-point energy, which matters with so much hydrogen, and in our tests those of compounds rich in N–H bonds lay 0.06 to 0.19 eV per atom below their measured enthalpies.", "The cohesive energy is relative to free atoms, and not to free molecules.", "An organic compound can lie far above the hull and still keep, since its bonds change only over high barriers.", "The groups are judged by their atoms' distances, and leave out bonds to metals.", "A label such as C1 counts that element's sites, in the structure's order.", "The formation energy is relative to graphite, H₂ molecules, O₂ molecules, N₂ molecules and orthorhombic S₈.", "Our list of phases has no other structure of this formula, so none was compared.", "In a crystal of molecules, the gap in r²SCAN+rVV10 was typically 35 to 45% narrower than by G₀W₀ in our tests."], "values": {"formation_energy_eV_per_atom": -0.321, "energy_above_hull_meV_per_atom": 210, "cohesive_energy_eV_per_atom": 4.78, "band_gap_eV": 2.83, "gap_is_direct": false, "least_direct_gap_eV": 2.92, "density_g_per_cm3": 1.58, "volume_Å3_per_atom": 9.28, "magnetic_order": "none", "covalent_groups_of_non_metals_per_formula_unit": {"C10H12N2O4S": 1}, "dimensions_of_bonding": 0, "is_polar": false, "nearest_neighbours_Å": {"H–N": 1.01, "C–H": 1.08, "C–O": 1.22, "C–N": 1.33, "C–C": 1.37, "C–S": 1.76}, "neighbours": {"C1": "3 H at 1.09 Å and 1 S at 1.80 Å", "C2 and C3": "3 H at 1.08 to 1.09 Å and 1 O at 1.44 Å", "C4": "1 N at 1.33 Å, 1 C at 1.42 Å (N–C–C 123°) and 1 S at 1.76 Å", "C5 and C9": "2 O at 1.22 to 1.34 Å and 1 C at 1.46 to 1.49 Å", "C6 and C8": "3 C at 1.37 to 1.49 Å", "C7": "2 N at 1.34 Å and 1 C at 1.41 Å", "C10": "1 H at 1.08 Å and 2 C at 1.37 and 1.41 Å (C–C–C 118°)", "H1, H2, H3, H4, H5, H6, H7, H8, H9 and H11": "1 C at 1.08 to 1.09 Å", "H10": "1 N at 1.01 Å, facing 1 O at 1.95 Å (N–H···O 146°)", "H12": "1 N at 1.01 Å, facing 1 O at 2.09 Å (N–H···O 159°)", "O1 and O2": "2 C at 1.33 to 1.44 Å (115° apart)", "O3 and O4": "1 C at 1.22 Å", "N1": "2 C at 1.33 and 1.34 Å (119° apart)", "N2": "2 H at 1.01 Å (119° apart) and 1 C at 1.34 Å", "S": "2 C at 1.76 and 1.80 Å (101° apart)"}, "lowest_mixture_of_other_formulas": [{"formula": "(NH4)2CO3·H2O", "space_group": "Pnma", "share_of_atoms": 0.391, "formation_energy_eV_per_atom": -0.855, "structure_is_from": "OQMD"}, {"formula": "C", "share_of_atoms": 0.322}, {"formula": "H2O", "space_group": "R-3", "share_of_atoms": 0.138, "formation_energy_eV_per_atom": -1.067, "structure_is_from": "the Materials Project"}, {"formula": "(NH4)2S5", "space_group": "P2_1/c", "share_of_atoms": 0.086, "formation_energy_eV_per_atom": -0.3, "structure_is_from": "the Materials Project"}, {"formula": "(NH4)2S", "space_group": "Fm-3m", "share_of_atoms": 0.063, "formation_energy_eV_per_atom": -0.377, "structure_is_from": "OQMD"}], "energy_above_that_mixture_meV_per_atom": 210}, "structure": {"cell": {"a": 7.758, "b": 8.437, "c": 8.907, "alpha": 94.19, "beta": 112.04, "gamma": 91.54}, "sites": [["C", "2i", 0.1103, 0.2162, 0.4535], ["C", "2i", 0.1718, 0.3552, 0.8431], ["C", "2i", 0.2213, 1.0023, 0.9844], ["C", "2i", 0.2402, 0.4752, 0.3476], ["C", "2i", 0.2743, 0.5329, 0.0785], ["C", "2i", 0.2816, 0.5753, 0.2429], ["C", "2i", 0.3401, 0.6694, 0.5634], ["C", "2i", 0.3448, 0.7331, 0.3085], ["C", "2i", 0.3704, 0.858, 0.2068], ["C", "2i", 0.3737, 0.7821, 0.4663], ["H", "2i", 0.028, 0.2983, 0.4946], ["H", "2i", 0.0341, 0.1003, 0.4125], ["H", "2i", 0.0732, 0.2526, 0.796], ["H", "2i", 0.08, 0.0071, 0.8968], ["H", "2i", 0.1231, 0.4528, 0.7671], ["H", "2i", 0.244, 0.2035, 0.5511], ["H", "2i", 0.2706, 0.1187, 0.0505], ["H", "2i", 0.3103, 0.3261, 0.8496], ["H", "2i", 0.3143, 0.9621, 0.9256], ["H", "2i", 0.3485, 0.6379, 0.7949], ["H", "2i", 0.4173, 0.9038, 0.5167], ["H", "2i", 0.4243, 0.8246, 0.7648], ["O", "2i", 0.1756, 0.398, 0.0042], ["O", "2i", 0.209, 0.8892, 0.094], ["O", "2i", 0.3534, 0.6153, 0.0133], ["O", "2i", 0.4825, 0.0682, 0.766], ["N", "2i", 0.2704, 0.5208, 0.502], ["N", "2i", 0.3753, 0.7117, 0.7205], ["S", "2i", 0.1385, 0.2816, 0.276]], "relaxed_in": "r²SCAN+rVV10", "before_relaxation": {"source": "a measured one from the Crystallography Open Database", "space_group": "P-1", "cell": {"a": 8.072, "b": 8.645, "c": 8.99, "alpha": 94.35, "beta": 111.13, "gamma": 91.7}, "sites": [["C", "2i", 0.1308, 0.2245, 0.4566], ["C", "2i", 0.1725, 0.3601, 0.8481], ["C", "2i", 0.2211, 0.997, 0.9849], ["C", "2i", 0.2455, 0.4827, 0.3472], ["C", "2i", 0.2759, 0.537, 0.0786], ["C", "2i", 0.2832, 0.5809, 0.2432], ["C", "2i", 0.3361, 0.6742, 0.5583], ["C", "2i", 0.3416, 0.7355, 0.3063], ["C", "2i", 0.3672, 0.8582, 0.2054], ["C", "2i", 0.3677, 0.7833, 0.4618], ["H", "2i", 0.0524, 0.2893, 0.4882], ["H", "2i", 0.0818, 0.119, 0.434], ["H", "2i", 0.1008, 0.2646, 0.8078], ["H", "2i", 0.1032, 0.0099, 0.911], ["H", "2i", 0.1211, 0.4399, 0.78], ["H", "2i", 0.245, 0.2299, 0.5418], ["H", "2i", 0.2725, 0.0953, 0.0429], ["H", "2i", 0.2906, 0.3456, 0.8499], ["H", "2i", 0.2931, 0.9587, 0.927], ["H", "2i", 0.3452, 0.65, 0.7723], ["H", "2i", 0.4054, 0.8856, 0.5029], ["H", "2i", 0.4074, 0.809, 0.7543], ["O", "2i", 0.18, 0.4055, 0.0091], ["O", "2i", 0.213, 0.8874, 0.0959], ["O", "2i", 0.351, 0.6145, 0.0133], ["O", "2i", 0.493, 0.0715, 0.7704], ["N", "2i", 0.2725, 0.5283, 0.5004], ["N", "2i", 0.3666, 0.7161, 0.7137], ["S", "2i", 0.1553, 0.2903, 0.2805]]}}, "measured": ["Measured at 294 K: a = 8.072 Å, b = 8.645 Å, c = 8.990 Å, α = 94.35°, β = 111.13° and γ = 91.70° (Low et al., Acta Crystallographica C, 1996; COD 2004339). The relaxed volume is 7.6% smaller. In the measured cell, the relaxed fractional coordinates put every atom but H within 0.17 Å of its measured place, and every H within 0.39 Å. A measured place of H is often rough, above all where it was found with X-rays, which hardly see H and put it too near the atom that it is bonded to."], "notes_on_the_results": {"notes": ["DFT reaches this structure both by itself and after a learned potential has taken the relaxation's first steps. No distortion of lower symmetry was looked for, except any that an order of spins or orbitals brings, so the crystal may be unstable against one.", "Its volume ends 8% smaller than in the measured structure from which it began. The calculation leaves out thermal and zero-point expansion.", "The strongest bonds, judged by their lengths, form separate C₁₀H₁₂O₄N₂S groups, and the shortest contact between those is H–O at 1.95 Å. Between atoms other than H it is O–N at 2.85 Å.", "No moments survive from a start with parallel spins.", "The band gap is indirect, from the zone-boundary point k = (0.5, 0, 0) to Γ. The least direct gap lies at a point near k = (−0.24, 0.05, 0.11). Here k is in the reciprocal axes of the conventional cell."]}, "run_times": {"relaxation_and_ground_state": ["The learned potential PET-MAD, first guess at the structure, which DFT may not use (58 atoms): 34 s on 4 vCPUs (AMD EPYC).", "r²SCAN+rVV10 single point, 2 runs (58 atoms, spin-polarised): 12 s (3×3×3 k-mesh) and 16 s (18 k-points) on 16 vCPUs (AMD EPYC).", "r²SCAN+rVV10 relaxation, 4 runs (58 atoms): from 10 s (3×3×3 k-mesh, 2 steps) to 27 s (18 k-points, 16 steps) on 16 vCPUs (AMD EPYC), summing to 83 s.", "r²SCAN+rVV10 single point with band energies, 3 runs (58 atoms, 3×3×3 k-mesh): from 12 s (bands at 15 k-points) to 23 s (bands at 107 k-points) on 16 vCPUs (AMD EPYC), summing to 51 s.", "Together these used 45 vCPU-minutes."]}}